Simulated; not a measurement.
{"formula": "Y6SnSb2Te3", "space_group": "C2/m", "property": "orbital make-up of the electronic states", "method": {"name": "r²SCAN+rVV10, with Löwdin's projections of the states", "program": "our DFT code", "known_error": "In our tests on 61 crystals, our DFT code and VASP agreed within 0.05 eV on a centre and 1 point on a share nine times in ten, but another choice of orbitals often changes a share by 10 to 60% of itself, and typically moves a centre by 0.1 eV, or by 0.3 for an early metal's d and 0.7 for a metal's p."}, "notes": ["Our DFT code projects the states on free atoms' orbitals, made orthogonal by Löwdin's method, and our own script averages over energy, so counts and shares are approximate.", "A shell's centre is the mean energy of the middle 80% of its filled states, over all its element's atoms, and its marks are the means around their 10% and 90% points. Its count includes its share of the bonds, so a formally empty shell has one too.", "Energies are from the Fermi level, and states are counted down to −17 eV. A shell may have gaps between its marks, so its centre is a mean and needn't be a level. Weight in a distant band can pull a mark far out, and the centre too.", "Densities of states are of both spins, and are converged to about 5%, except beside narrow peaks and in dips. Those at the Fermi level are averaged over about 0.1 eV, so beside a steep edge they take in its tail.", "The rest of the states lies in shells that aren't named, such as most elements' outer s, or in no orbital, as between the atoms. Most metals' empty p shells aren't projected on, so their neighbours' counts and shares take in part of that weight.", "The d shell of Y is wide enough to take in part of the neighbours' states, so its weight in the filled states and at the Fermi level can be too high.", "These states are calculated without spin–orbit coupling, which would split Sb 5p, Sn 5p and Te 5p."], "structure": {"cell": {"a": 19.051, "b": 4.368, "c": 8.737, "beta": 103.35}, "sites": [["Y", "4i", 0.1623, 0, 0.0879], ["Y", "4i", 0.1691, 0, 0.577], ["Y", "4i", 0.4983, 0, 0.76], ["Sn", "2a", 0, 0, 0], ["Sb", "4i", 0.3331, 0, 0.6662], ["Te", "2c", 0, 0, 0.5], ["Te", "4i", 0.3321, 0, 0.1669]], "relaxed_in": "r²SCAN+rVV10", "starting_structure": "a calculated one from the Alexandria database"}, "values": {"filled_shells": {"Y 4d": {"electrons_per_atom": 2.1, "centre_eV": -3.11, "lower_mark_eV": null, "upper_mark_eV": -0.6}, "Sn 5s": {"electrons_per_atom": 1.3, "centre_eV": -7.58, "lower_mark_eV": -7.8, "upper_mark_eV": -6.2}, "Sn 5p": {"electrons_per_atom": 3.3, "centre_eV": -1.9, "lower_mark_eV": -3.7, "upper_mark_eV": -1.2}, "Sb 5s": {"electrons_per_atom": 1.5, "centre_eV": -9.93, "lower_mark_eV": -10.2, "upper_mark_eV": -9.2}, "Sb 5p": {"electrons_per_atom": 3.9, "centre_eV": -3.0, "lower_mark_eV": -4.5, "upper_mark_eV": -2.0}, "Te 5s": {"electrons_per_atom": 1.6, "centre_eV": -12.61, "lower_mark_eV": -12.9, "upper_mark_eV": -12.2}, "Te 5p": {"electrons_per_atom": 4.6, "centre_eV": -4.28, "lower_mark_eV": -5.3, "upper_mark_eV": -3.0}}, "states_at_the_fermi_level_per_eV_per_atom": 0.32, "mean_states_per_eV_per_atom_in_ranges_from_the_fermi_level": {"−1.5 to 0 eV": 0.21, "−0.3 to 0 eV": 0.27, "0 to 0.3 eV": 0.33, "0 to 1.5 eV": 0.62}, "shares_at_the_fermi_level_percent": {"Y 4d": 82, "Te 5p": 5, "Sb 5p": 4, "Sn 5p": 3, "the rest": 6}, "states_at_the_fermi_level_per_eV_per_atom_of_its_element": {"Y 4d": 0.52, "Sn 5s": 0.003, "Sn 5p": 0.11, "Sb 5s": 0.003, "Sb 5p": 0.076, "Te 5s": 0.003, "Te 5p": 0.067}}, "ground_state": {"method": "r²SCAN+rVV10", "program": "our DFT code", "energy_above_hull_meV_per_atom": 6, "magnetic_order": "none"}, "notes_on_the_results": {"notes": ["Part of Y 4d lies far down, among the s bands, which pull its lower mark down to −8.2 eV, so that isn't given as a value.", "Within 1.5 eV of the Fermi level the density of states, per eV and atom and averaged over about 0.1 eV, is highest (1.05) at the upper end of that range. Within 1.5 eV of the Fermi level it is lowest (0.11) at −0.80 eV."]}, "run_times": {"this_property": ["Our DFT code, r²SCAN+rVV10 single point with density of states (12 atoms, 256 k-points, 2,048-point k-mesh for the density of states): 1.8 min on 16 vCPUs (AMD EPYC)."]}}